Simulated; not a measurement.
{"formula": "AsI", "space_group": "C2/m", "property": "spin–orbit splittings at the band edges", "method": {"name": "r²SCAN with spin–orbit coupling", "program": "dft", "known_error": "In our tests on 11 semiconductors with no atom heavier than tellurium, r²SCAN's split-off energies were typically 5% under the measured ones (in Carrier and Wei, arXiv:cond-mat/0403409), while its gaps are usually too narrow, and its spin splittings have had only one test against measurement (Sakano et al., arXiv:1205.3005)."}, "notes": ["The bands, and so the gap, were made self-consistent with spin–orbit coupling, with no atom moved.", "The crystal has an inversion, which with time reversal keeps every level twofold, so no band's spins are split.", "Coordinates of k are in the reciprocal axes of the conventional cell."], "caution": "The crystal's structure or ground state is in some doubt; see the notes after the results.", "values": {"r²SCAN_gap_without_the_coupling_eV": 1.0, "r²SCAN_gap_with_the_coupling_eV": 0.9, "valence_top_at": "zone-boundary point k = (1, 0, 0)", "conduction_bottom_at": "zone-boundary point k = (1, 0, 0)", "valence_spin_splitting_meV": 0, "valence_spin_splitting_coefficient_α_eV_Å": 0, "conduction_spin_splitting_meV": 0, "conduction_spin_splitting_coefficient_α_eV_Å": 0}, "structure": {"cell": {"a": 14.281, "b": 3.897, "c": 9.616, "beta": 103.7}, "sites": [["As", "4i", 0.1931, 0, 0.0044], ["As", "4i", 0.2085, 0, 0.2722], ["I", "4i", 0.1432, 0, 0.6285], ["I", "4i", 0.4409, 0, 0.7832]], "relaxed_in": "r²SCAN+rVV10", "starting_structure": "a calculated one from the Alexandria database"}, "ground_state": {"method": "r²SCAN+rVV10", "program": "dft", "energy_above_hull_meV_per_atom": 40, "magnetic_order": "none"}, "notes_on_the_results": {"notes": ["Without the coupling, neither edge is a threefold level that lies clear of the other bands, so no split-off energy is given.", "The remaining notes are on the crystal's structure and ground state.", "At its size, the gap in r²SCAN+rVV10 is typically 20 to 40% too narrow, by our tests, and can be under half the real one."]}, "run_times": {"this_property": ["r²SCAN single point, 2 runs (8 atoms): 7 s (36 k-points) and 15 s (144 k-points) on 4 vCPUs (Intel Xeon).", "r²SCAN single point with band energies (8 atoms, 96 k-points, bands at 138 k-points): 23 s on 16 vCPUs (Intel Xeon).", "r²SCAN single point with band energies (8 atoms, 96 k-points, bands at 5 k-points): 18 s on 4 vCPUs (Intel Xeon).", "r²SCAN+SOC single point with band energies (8 atoms, 60 k-points, with a search for the band edges over many further k-points): 19 s on 16 vCPUs (Intel Xeon).", "Together these used 14 vCPU-minutes."]}}